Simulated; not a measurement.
{"series": "Responses to fields and strains: Hf0.5Zr0.5O2 with n Ga on cation sites, n Sc on cation sites and n anion vacancies, in a cell of 32 formula units, stress-free", "what_changes": "the number n", "about": "These values are gathered from the members' own records, and the series may have further members that aren't given here. A pair of members is compared in the methods that have both. The methods disagree on it if two put it in opposite orders, each by more than any stated margin, and it's otherwise too close to tell if one is within that margin. Signs are counted likewise. A percentage is null where the mean size is within the margin. Agreement between methods doesn't show that they're right.", "quantities": [{"quantity": "the polar phase's mean static permittivity", "methods_and_checks": ["DFT, for one domain at 0 K, from structures that the learned potential PET-MAD proposed. Each functional has its own relaxations. Against measurements, the static permittivity of stress-free cells in r²SCAN+rVV10 had errors of −31 to +145% (8 values) in HfO2 and its alloys and −11 to +27% (6 values) in ZrO2 and its alloys."], "members": [{"member": "n = 0 (Hf16Zr16O64)", "r²SCAN+rVV10": 22.9, "r²SCAN": 23.6, "PBEsol": 24.2, "LDA": 22.7, "HSE06": 22.7}, {"member": "n = 1 (Hf15Zr15GaScO63)", "r²SCAN+rVV10": 23.2, "r²SCAN": 23.9, "PBEsol": 24.6, "LDA": 23.3, "HSE06": 22.9}, {"member": "n = 2 (Hf14Zr14Ga2Sc2O62)", "note": "In HSE06 the polar cell lies 26% of the way from the pure phase to the tetragonal phase, so its piezoelectric constants can be far from an undistorted one's. Of two searches for the stress-free polar phase, before any neutral vacancy was added, the less distorted cell was kept, which lay 21% of the way to another phase or variant. The other, at 27%, was 6 meV per formula unit lower in r²SCAN+rVV10.", "r²SCAN+rVV10": 24.0, "r²SCAN": 24.4, "PBEsol": 25.5, "LDA": 25.2, "HSE06": 23.9}], "agreement": {"margin": 0.2, "all methods": {"on_each_member's_sign": {"agree": 3, "disagree": 0}, "on_each_pair's_order": {"agree": 2, "disagree": 0, "too_close_to_tell": 1}}, "r²SCAN against r²SCAN+rVV10": {"on_each_member's_sign": {"agree": 3, "disagree": 0}, "on_each_pair's_order": {"agree": 3, "disagree": 0}, "mean_difference": 0.6, "mean_absolute_difference_as_percent_of_the_mean_size": 2.6, "mean_absolute_difference_in_changes_between_members_as_percent_of_their_mean_size": 27.3}, "PBEsol against r²SCAN+rVV10": {"on_each_member's_sign": {"agree": 3, "disagree": 0}, "on_each_pair's_order": {"agree": 3, "disagree": 0}, "mean_difference": 1.4, "mean_absolute_difference_as_percent_of_the_mean_size": 6.0, "mean_absolute_difference_in_changes_between_members_as_percent_of_their_mean_size": 18.2}, "LDA against r²SCAN+rVV10": {"on_each_member's_sign": {"agree": 3, "disagree": 0}, "on_each_pair's_order": {"agree": 3, "disagree": 0}, "mean_difference": 0.367, "mean_absolute_difference_as_percent_of_the_mean_size": 2.1, "mean_absolute_difference_in_changes_between_members_as_percent_of_their_mean_size": 127.3}, "HSE06 against r²SCAN+rVV10": {"on_each_member's_sign": {"agree": 3, "disagree": 0}, "on_each_pair's_order": {"agree": 2, "disagree": 0, "too_close_to_tell": 1}, "mean_difference": -0.2, "mean_absolute_difference_as_percent_of_the_mean_size": 0.9, "mean_absolute_difference_in_changes_between_members_as_percent_of_their_mean_size": 18.2}}}, {"quantity": "the polar phase's e33, in C/m²", "methods_and_checks": ["DFT, for one domain at 0 K, from structures that the learned potential PET-MAD proposed. Each functional has its own relaxations. Signs are for an axis along the polarisation, as counted from the fluorite structure. This quantity wasn't checked against measurements in HfO2 or ZrO2."], "members": [{"member": "n = 0 (Hf16Zr16O64)", "r²SCAN+rVV10": -1.52, "r²SCAN": -1.37, "PBEsol": -1.44, "LDA": -1.61, "HSE06": -1.35}, {"member": "n = 1 (Hf15Zr15GaScO63)", "r²SCAN+rVV10": -1.29, "r²SCAN": -1.16, "PBEsol": -1.22, "LDA": -1.34, "HSE06": -1.14}, {"member": "n = 2 (Hf14Zr14Ga2Sc2O62)", "note": "In HSE06 the polar cell lies 26% of the way from the pure phase to the tetragonal phase, so its piezoelectric constants can be far from an undistorted one's. Of two searches for the stress-free polar phase, before any neutral vacancy was added, the less distorted cell was kept, which lay 21% of the way to another phase or variant. The other, at 27%, was 6 meV per formula unit lower in r²SCAN+rVV10.", "r²SCAN": -1.49, "PBEsol": -1.68, "LDA": -2.25, "HSE06": -1.42}]}, {"quantity": "the polar phase's d33 with its plane clamped, in pm/V", "methods_and_checks": ["DFT, for one domain at 0 K, from structures that the learned potential PET-MAD proposed. Each functional has its own relaxations. Signs are for an axis along the polarisation, as counted from the fluorite structure. This quantity wasn't checked against measurements in HfO2 or ZrO2."], "members": [{"member": "n = 0 (Hf16Zr16O64)", "r²SCAN+rVV10": -3.88, "r²SCAN": -3.48, "PBEsol": -3.82, "LDA": -4.16, "HSE06": -3.32}, {"member": "n = 1 (Hf15Zr15GaScO63)", "r²SCAN+rVV10": -3.29, "r²SCAN": -2.96, "PBEsol": -3.26, "LDA": -3.4, "HSE06": -2.84}, {"member": "n = 2 (Hf14Zr14Ga2Sc2O62)", "note": "In HSE06 the polar cell lies 26% of the way from the pure phase to the tetragonal phase, so its piezoelectric constants can be far from an undistorted one's. Of two searches for the stress-free polar phase, before any neutral vacancy was added, the less distorted cell was kept, which lay 21% of the way to another phase or variant. The other, at 27%, was 6 meV per formula unit lower in r²SCAN+rVV10.", "r²SCAN": -4.13, "PBEsol": -4.9, "LDA": -6.73, "HSE06": -3.92}]}, {"quantity": "the tetragonal phase's mean static permittivity", "methods_and_checks": ["DFT, for one domain at 0 K, from structures that the learned potential PET-MAD proposed. Each functional has its own relaxations. Against measurements, the static permittivity of stress-free cells in r²SCAN+rVV10 had errors of −31 to +145% (8 values) in HfO2 and its alloys and −11 to +27% (6 values) in ZrO2 and its alloys."], "members": [{"member": "n = 0 (Hf16Zr16O64)", "r²SCAN+rVV10": 60.2, "r²SCAN": 77.3, "PBEsol": 63.4, "LDA": 46.2, "HSE06": 62.9}, {"member": "n = 1 (Hf15Zr15GaScO63)", "note": "In r²SCAN+rVV10, r²SCAN, PBEsol and HSE06 the tetragonal cell has distorted with the cell's own period, and only 57 to 76% of the Hf and Zr that could have eight bonds keep them. That can halve its permittivity. The other methods are in a less distorted form.", "r²SCAN+rVV10": 39.6, "r²SCAN": 45.9, "PBEsol": 40.5, "LDA": 38.5, "HSE06": 34.4}, {"member": "n = 2 (Hf14Zr14Ga2Sc2O62)", "r²SCAN+rVV10": 30.1, "r²SCAN": 31.9, "PBEsol": 32.4, "LDA": 30.0, "HSE06": 30.3}], "agreement": {"margin": 0.5, "all methods": {"on_each_member's_sign": {"agree": 3, "disagree": 0}, "on_each_pair's_order": {"agree": 3, "disagree": 0}}, "r²SCAN against r²SCAN+rVV10": {"on_each_member's_sign": {"agree": 3, "disagree": 0}, "on_each_pair's_order": {"agree": 3, "disagree": 0}, "mean_difference": 8.4, "mean_absolute_difference_as_percent_of_the_mean_size": 19.4, "mean_absolute_difference_in_changes_between_members_as_percent_of_their_mean_size": 50.8}, "PBEsol against r²SCAN+rVV10": {"on_each_member's_sign": {"agree": 3, "disagree": 0}, "on_each_pair's_order": {"agree": 3, "disagree": 0}, "mean_difference": 2.13, "mean_absolute_difference_as_percent_of_the_mean_size": 4.9, "mean_absolute_difference_in_changes_between_members_as_percent_of_their_mean_size": 7.6}, "LDA against r²SCAN+rVV10": {"on_each_member's_sign": {"agree": 3, "disagree": 0}, "on_each_pair's_order": {"agree": 3, "disagree": 0}, "mean_difference": -5.07, "mean_absolute_difference_as_percent_of_the_mean_size": 11.7, "mean_absolute_difference_in_changes_between_members_as_percent_of_their_mean_size": 46.2}, "HSE06 against r²SCAN+rVV10": {"on_each_member's_sign": {"agree": 3, "disagree": 0}, "on_each_pair's_order": {"agree": 3, "disagree": 0}, "mean_difference": -0.767, "mean_absolute_difference_as_percent_of_the_mean_size": 6.2, "mean_absolute_difference_in_changes_between_members_as_percent_of_their_mean_size": 26.2}}}, {"quantity": "the monoclinic phase's mean static permittivity", "methods_and_checks": ["DFT, for one domain at 0 K, from structures that the learned potential PET-MAD proposed. Each functional has its own relaxations. Against measurements, the static permittivity of stress-free cells in r²SCAN+rVV10 had errors of −31 to +145% (8 values) in HfO2 and its alloys and −11 to +27% (6 values) in ZrO2 and its alloys."], "members": [{"member": "n = 0 (Hf16Zr16O64)", "r²SCAN+rVV10": 18.5, "r²SCAN": 18.8, "PBEsol": 19.4, "LDA": 18.5, "HSE06": 18.1}, {"member": "n = 1 (Hf15Zr15GaScO63)", "r²SCAN+rVV10": 18.5, "r²SCAN": 19.1, "PBEsol": 19.5, "LDA": 18.5, "HSE06": 18.4}, {"member": "n = 2 (Hf14Zr14Ga2Sc2O62)", "r²SCAN+rVV10": 18.3, "r²SCAN": 18.7, "PBEsol": 19.3, "LDA": 18.3, "HSE06": 18.1}], "agreement": {"margin": 0.2, "all methods": {"on_each_member's_sign": {"agree": 3, "disagree": 0}, "on_each_pair's_order": {"agree": 0, "disagree": 0, "too_close_to_tell": 3}}, "r²SCAN against r²SCAN+rVV10": {"on_each_member's_sign": {"agree": 3, "disagree": 0}, "on_each_pair's_order": {"agree": 0, "disagree": 0, "too_close_to_tell": 3}, "mean_difference": 0.433, "mean_absolute_difference_as_percent_of_the_mean_size": 2.4, "mean_absolute_difference_in_changes_between_members_as_percent_of_their_mean_size": null}, "PBEsol against r²SCAN+rVV10": {"on_each_member's_sign": {"agree": 3, "disagree": 0}, "on_each_pair's_order": {"agree": 0, "disagree": 0, "too_close_to_tell": 3}, "mean_difference": 0.967, "mean_absolute_difference_as_percent_of_the_mean_size": 5.2, "mean_absolute_difference_in_changes_between_members_as_percent_of_their_mean_size": null}, "LDA against r²SCAN+rVV10": {"on_each_member's_sign": {"agree": 3, "disagree": 0}, "on_each_pair's_order": {"agree": 0, "disagree": 0, "too_close_to_tell": 3}, "mean_difference": 0.0, "mean_absolute_difference_as_percent_of_the_mean_size": 0.0, "mean_absolute_difference_in_changes_between_members_as_percent_of_their_mean_size": null}, "HSE06 against r²SCAN+rVV10": {"on_each_member's_sign": {"agree": 3, "disagree": 0}, "on_each_pair's_order": {"agree": 0, "disagree": 0, "too_close_to_tell": 3}, "mean_difference": -0.233, "mean_absolute_difference_as_percent_of_the_mean_size": 1.3, "mean_absolute_difference_in_changes_between_members_as_percent_of_their_mean_size": null}}}]}